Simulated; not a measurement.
{"formula": "PbMnNpO5", "space_group": "P-1", "property": "Mössbauer parameters", "of": {"nucleus": "237Np"}, "method": {"name": "r²SCAN", "program": "dft", "known_error": "In our tests its isomer shifts missed 6 measured ones by 6 mm/s on average, of a range of 92."}, "notes": ["The parameters are for atoms at rest. They are calculated with harder PAW data than usual. Velocities are for the γ ray of 59.54 keV. They are calculated without the U, on the structure and in the magnetic order that r²SCAN+U gave. The coupling is eQVzz, for the ground level's tabulated quadrupole moment Q of +3886 mb (Stone, IAEA, INDC(NDS)-0833, 2021). A site's number counts its element's sites in the structure's order.", "The isomer shift is against NpAl₂, from the density at the nucleus by a straight line that is fitted to the measured shifts of 6 sites. So few sites, of which only one is in a metal, make the known error itself unsure. The one of Np(VI) was missed by 16 mm/s when it was left out of the fit. We haven't compared this nucleus's calculated couplings with measured ones.", "Spin–orbit coupling is left out, which can move the gradients at and beside Pb and Np. In our tests it moved some heavy elements' by next to nothing, and Bi's in Bi₂Se₃ by over half.", "The gradients are those of the magnetic state, whose order, uneven filling of the orbitals or slight distortion can give a site a gradient or an asymmetry that the structure's symmetry forbids.", "The line was fitted to shifts from −57 to +35 mm/s, so one outside that range may be further off.", "The remaining notes are on the crystal's structure and ground state.", "The ground state's moments on neptunium are the spins alone, without the orbital moments that spin–orbit coupling brings. The real moments on neptunium, and their order, may be quite different, or they may vanish.", "In our tests on oxides, the gap in r²SCAN with a U missed measured ones by 0.5 eV on average, and was about as often too wide as too narrow.", "With spin–orbit coupling a gap in r²SCAN+U is usually too narrow, so it needn't be nearer the real one than the gap without.", "r²SCAN+U can choose the wrong magnetic order, or give one to a crystal that really has none."], "caution": "The crystal's structure or ground state is in some doubt; see the notes after the results.", "structure": {"cell": {"a": 5.926, "b": 6.326, "c": 7.954, "alpha": 100.39, "beta": 110.08, "gamma": 108.38}, "sites": [["Pb", "2i", 0.081, 0.4432, 0.7575], ["Mn", "2i", 0.3984, 0.0307, 0.7077], ["Np", "1a", 0, 0, 0], ["Np", "1h", 0.5, 0.5, 0.5], ["O", "2i", 0.2058, 0.8507, 0.1718], ["O", "2i", 0.2068, 0.3519, 0.2238], ["O", "2i", 0.2699, 0.093, 0.9089], ["O", "2i", 0.2701, 0.6949, 0.5425], ["O", "2i", 0.2926, 0.2511, 0.5749]], "relaxed_in": "r²SCAN+U (U = 1.7 eV on Mn and 1 eV on Np)", "starting_structure": "a calculated one from the Alexandria database"}, "values": {"sites": {"Np1": {"isomer_shift_mm_per_s": -57, "quadrupole_coupling_mm_per_s": null}, "Np2": {"isomer_shift_mm_per_s": -58, "quadrupole_coupling_mm_per_s": null}}, "mean_isomer_shift_mm_per_s": -57}, "ground_state": {"method": "r²SCAN+U", "program": "dft", "energy_above_hull_meV_per_atom": 108, "magnetic_order": "ferromagnetic"}, "notes_on_the_results": {"notes": ["At Np1 the calculation gives a quadrupole coupling eQVzz of +42.02 mm/s, from Vzz = +21.5 towards a neighbouring O and η = 0.72, with Vzz in 10²¹ V/m².", "At Np2 the calculation gives a quadrupole coupling eQVzz of −54.91 mm/s, from Vzz = −28.1 at 82° to its shortest bond (to O) and η = 0.48, with Vzz in 10²¹ V/m².", "No quadrupole coupling is given as a value, since the f shell may be partly filled, and this calculation can't be relied on for which of its orbitals are filled.", "No hyperfine field is given, since at Np it usually comes mostly from the 5f electrons' orbital moment, which needs spin–orbit coupling.", "The remaining notes are on the crystal's structure and ground state.", "The crystal's relaxation began in space group C2/c with 16 atoms in the primitive cell, and didn't keep that symmetry.", "The gap depends on the magnetic order: on the k-points of the final runs in r²SCAN+U, an order with opposed spins at +6.9 meV per Mn or Np atom has a gap about 0.3 eV wider than the given order's.", "The electrons with a U may settle in several states, and this is the lowest that a search found in this cell. An order of f orbitals can distort a crystal far more here than it really does."]}, "run_times": {"this_property": ["r²SCAN single point, 2 runs (32 atoms, spin-polarised): 65 s (24 k-points) and 2.7 min (84 k-points) on 16 vCPUs (Intel Xeon).", "r²SCAN single point with electric field gradients (32 atoms, 84 k-points, spin-polarised, 800 eV cutoff): 6.7 min on 16 vCPUs (Intel Xeon).", "Together these used 2.8 vCPU-hours."]}}